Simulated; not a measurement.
{"material": "Mn in Ag", "family": "solutes and stacking faults in silver and gold", "design": {"metal": "Ag", "solute": "Mn"}, "subject": "A solute's effect on the intrinsic stacking fault of an fcc metal", "method": "The DFT code: r²SCAN with PAW at 420 eV and Gaussian smearing of 0.2 eV, extrapolated to none. Periodic stacks of six close-packed layers of four atoms, with and without an intrinsic fault, have their atoms relaxed in a fixed cell, on a mesh of 15×15×5 k-points, or 17×17×6 in Cu. A solute's volume comes from the stress in a cube of 108 atoms, which the learned potential PET-OMat relaxes first. It has 6×6×6 k-points, or 3×3×3 where a solute off centre leaves too little symmetry, which moved three solutes' volumes by 0.3 to 0.8 Å³. Solutes from Ti to Co, Nb to Ru and Ta to Os are given a starting spin. If PET-OMat finds that a rattle lowers any stack with the solute, all four start from its rattled minima. Those stacks, and the ones with spin in Ag or Au, have 11×11×4 k-points, or 13×13×5 in Cu.", "check_against_measurements": {"summary": "Six pure metals' faults were compared with the medians of electron microscopy's values (among them Cockayne 1971, Stobbs 1971, Jenkins 1972, Carter 1977, Mills 1989 and Balk 2001), and the ratio between two of them was about 30% off. Five solutes' slopes were 1.6 mJ/m² off for each at.%, against 2.7 for predicting no change: Sn in Ag (Ruff 1967), and in Cu, where ours were all steeper, Al (Carter 1977 and others), Mn (Phil. Mag. A 56, 161, 1987), Zn (Howie 1961) and Ge (J. Phys. Soc. Japan 18 Suppl. II, 118, 1963), the last two being single alloys of 8 to 10 at.% that we set against other studies' pure Cu. A sixth, Mg in Al (Kritzinger 1967), whose measured change is within its own error, was missed by 36. Those slopes took the pure metal as the zero. After tests in thicker stacks the third layer replaced it, and the same five are then 0.95 mJ/m² off, which is no fresh test. Differences between solutes were tested only within Cu, while nothing checks a solute in Au or the added volume.", "properties": {"slope of the stacking-fault energy": {"bar": "missed, with an error of 1.6 mJ/m² on five solutes in Cu and Ag, which is just at the bar and beats the 2.7 of predicting no change, though counting an imprecise measurement in Al would make both about 15, and the slope's zero has since been changed", "least_change_taken_as_resolved": "2.4 mJ/m² per at.%"}}}, "limits": "All is at 0 K. The solute takes the place of a metal atom and lies at random, so it doesn't gather at the fault, and whether it would dissolve or precipitate isn't tested. Each solute has six images of itself two bond lengths away in its layer, with their spins parallel. The third layer is the slope's zero, which leaves out whatever the solute does from afar, as by swelling the lattice. For six solutes in Cu, five of them picked since their third layer lay far from the pure metal's value, stacks of twelve layers gave slopes within 1.0 mJ/m² of these with their own farthest layer as the zero, and within 2.6 with the pure metal as the zero. All four slopes that were checked in Cu were 0.4 to 1.2 mJ/m² too negative, so the sign of a slope smaller than that is unsure. A solute with spin starts from one state in each cell, and no lower one is sought. In the DFT code, another start lowered the unrelaxed stack with the solute beside the fault by 0.04 to 0.06 eV for Ti in Ag, by 0.02 for V in Au, and by under 0.01 for six other pairs. There 0.01 eV is 0.4 mJ/m² in the slope, so the sign of Ti's in Ag is unsure.", "values": [{"property": "volume that one dissolved atom adds", "value": -1.142, "unit": "Å³"}, {"property": "stacking-fault energy of the pure metal", "value": 18.212, "unit": "mJ/m²"}, {"property": "slope of the stacking-fault energy", "value": 0.123, "unit": "mJ/m² per at.%"}], "report": "Ag is fcc here, with a = 4.105 Å and a bulk modulus of 102 GPa.\nIn the grain, Mn (in place of one Ag, 12 neighbours at 2.88 Å and the next at 4.11, +4.4 µB) changes the volume by -1.14 Å³, or -7% of one Ag atom's. The learned potential PET-OMat relaxed that cell, and r²SCAN's forces on it were too small to ask for a further step.\nAt 0 K, the intrinsic stacking fault of pure Ag costs 18.2 mJ/m². With Mn as a quarter of the first, second or third layer from the fault, it costs 17.7, 15.9 or 16.0. In so thin a stack the solute's images can shift all three alike, so the third is taken as the zero. A random solution has the first two's differences from it on both sides of the fault, so each at.% changes the fault's energy by +0.12 mJ/m².\nMn started with a spin, and keeps 4.4 µB with no fault, and 4.4, 4.4 and 4.4 µB with one.", "cells": [{"cell": "clean grain", "dft_version": "0.2.0", "k_mesh": [6, 6, 6], "energy_eV": -821225.5032094361, "stress_GPa": [[0.0319, -0.0, 0.0], [-0.0, 0.0319, -0.0], [0.0, -0.0, 0.0319]], "total_site_moment_bohr_magnetons": 0.0, "start_made_by": "the ideal lattice", "start_angstrom": {"symbols": ["Ag", "Ag", "Ag", "Ag", "Ag", "Ag", "Ag", "Ag", "Ag", "Ag", "Ag", "Ag", "Ag", "Ag", "Ag", "Ag", "Ag", "Ag", "Ag", "Ag", "Ag", "Ag", "Ag", "Ag", "Ag", "Ag", "Ag", "Ag", "Ag", "Ag", "Ag", "Ag", "Ag", "Ag", "Ag", "Ag", "Ag", "Ag", "Ag", "Ag", "Ag", "Ag", "Ag", "Ag", "Ag", "Ag", "Ag", "Ag", "Ag", "Ag", "Ag", "Ag", "Ag", "Ag", "Ag", "Ag", "Ag", "Ag", "Ag", "Ag", "Ag", "Ag", "Ag", "Ag", "Ag", "Ag", "Ag", "Ag", "Ag", "Ag", "Ag", "Ag", "Ag", "Ag", "Ag", "Ag", "Ag", "Ag", "Ag", "Ag", "Ag", "Ag", "Ag", "Ag", "Ag", "Ag", "Ag", "Ag", "Ag", "Ag", "Ag", "Ag", "Ag", "Ag", "Ag", "Ag", "Ag", "Ag", "Ag", "Ag", "Ag", "Ag", "Ag", "Ag", "Ag", "Ag", "Ag", "Ag"], "cell": [[12.3144, 0.0, 0.0], [0.0, 12.3144, 0.0], [0.0, 0.0, 12.3144]], "positions": [[0.0, 0.0, 0.0], [0.0, 2.0524, 2.0524], [2.0524, 0.0, 2.0524], [2.0524, 2.0524, 0.0], [0.0, 0.0, 4.1048], [0.0, 2.0524, 6.1572], [2.0524, 0.0, 6.1572], [2.0524, 2.0524, 4.1048], [0.0, 0.0, 8.2096], [0.0, 2.0524, 10.262], [2.0524, 0.0, 10.262], [2.0524, 2.0524, 8.2096], [0.0, 4.1048, 0.0], [0.0, 6.1572, 2.0524], [2.0524, 4.1048, 2.0524], [2.0524, 6.1572, 0.0], [0.0, 4.1048, 4.1048], [0.0, 6.1572, 6.1572], [2.0524, 4.1048, 6.1572], [2.0524, 6.1572, 4.1048], [0.0, 4.1048, 8.2096], [0.0, 6.1572, 10.262], [2.0524, 4.1048, 10.262], [2.0524, 6.1572, 8.2096], [0.0, 8.2096, 0.0], [0.0, 10.262, 2.0524], [2.0524, 8.2096, 2.0524], [2.0524, 10.262, 0.0], [0.0, 8.2096, 4.1048], [0.0, 10.262, 6.1572], [2.0524, 8.2096, 6.1572], [2.0524, 10.262, 4.1048], [0.0, 8.2096, 8.2096], [0.0, 10.262, 10.262], [2.0524, 8.2096, 10.262], [2.0524, 10.262, 8.2096], [4.1048, 0.0, 0.0], [4.1048, 2.0524, 2.0524], [6.1572, 0.0, 2.0524], [6.1572, 2.0524, 0.0], [4.1048, 0.0, 4.1048], [4.1048, 2.0524, 6.1572], [6.1572, 0.0, 6.1572], [6.1572, 2.0524, 4.1048], [4.1048, 0.0, 8.2096], [4.1048, 2.0524, 10.262], [6.1572, 0.0, 10.262], [6.1572, 2.0524, 8.2096], [4.1048, 4.1048, 0.0], [4.1048, 6.1572, 2.0524], [6.1572, 4.1048, 2.0524], [6.1572, 6.1572, 0.0], [4.1048, 4.1048, 4.1048], [4.1048, 6.1572, 6.1572], [6.1572, 4.1048, 6.1572], [6.1572, 6.1572, 4.1048], [4.1048, 4.1048, 8.2096], [4.1048, 6.1572, 10.262], [6.1572, 4.1048, 10.262], [6.1572, 6.1572, 8.2096], [4.1048, 8.2096, 0.0], [4.1048, 10.262, 2.0524], [6.1572, 8.2096, 2.0524], [6.1572, 10.262, 0.0], [4.1048, 8.2096, 4.1048], [4.1048, 10.262, 6.1572], [6.1572, 8.2096, 6.1572], [6.1572, 10.262, 4.1048], [4.1048, 8.2096, 8.2096], [4.1048, 10.262, 10.262], [6.1572, 8.2096, 10.262], [6.1572, 10.262, 8.2096], [8.2096, 0.0, 0.0], [8.2096, 2.0524, 2.0524], [10.262, 0.0, 2.0524], [10.262, 2.0524, 0.0], [8.2096, 0.0, 4.1048], [8.2096, 2.0524, 6.1572], [10.262, 0.0, 6.1572], [10.262, 2.0524, 4.1048], [8.2096, 0.0, 8.2096], [8.2096, 2.0524, 10.262], [10.262, 0.0, 10.262], [10.262, 2.0524, 8.2096], [8.2096, 4.1048, 0.0], [8.2096, 6.1572, 2.0524], [10.262, 4.1048, 2.0524], [10.262, 6.1572, 0.0], [8.2096, 4.1048, 4.1048], [8.2096, 6.1572, 6.1572], [10.262, 4.1048, 6.1572], [10.262, 6.1572, 4.1048], [8.2096, 4.1048, 8.2096], [8.2096, 6.1572, 10.262], [10.262, 4.1048, 10.262], [10.262, 6.1572, 8.2096], [8.2096, 8.2096, 0.0], [8.2096, 10.262, 2.0524], [10.262, 8.2096, 2.0524], [10.262, 10.262, 0.0], [8.2096, 8.2096, 4.1048], [8.2096, 10.262, 6.1572], [10.262, 8.2096, 6.1572], [10.262, 10.262, 4.1048], [8.2096, 8.2096, 8.2096], [8.2096, 10.262, 10.262], [10.262, 8.2096, 10.262], [10.262, 10.262, 8.2096]]}, "relaxed_by_dft_angstrom": {"symbols": ["Ag", "Ag", "Ag", "Ag", "Ag", "Ag", "Ag", "Ag", "Ag", "Ag", "Ag", "Ag", "Ag", "Ag", "Ag", "Ag", "Ag", "Ag", "Ag", "Ag", "Ag", "Ag", "Ag", "Ag", "Ag", "Ag", "Ag", "Ag", "Ag", "Ag", "Ag", "Ag", "Ag", "Ag", "Ag", "Ag", "Ag", "Ag", "Ag", "Ag", "Ag", "Ag", "Ag", "Ag", "Ag", "Ag", "Ag", "Ag", "Ag", "Ag", "Ag", "Ag", "Ag", "Ag", "Ag", "Ag", "Ag", "Ag", "Ag", "Ag", "Ag", "Ag", "Ag", "Ag", "Ag", "Ag", "Ag", "Ag", "Ag", "Ag", "Ag", "Ag", "Ag", "Ag", "Ag", "Ag", "Ag", "Ag", "Ag", "Ag", "Ag", "Ag", "Ag", "Ag", "Ag", "Ag", "Ag", "Ag", "Ag", "Ag", "Ag", "Ag", "Ag", "Ag", "Ag", "Ag", "Ag", "Ag", "Ag", "Ag", "Ag", "Ag", "Ag", "Ag", "Ag", "Ag", "Ag", "Ag"], "cell": [[12.3144, 0.0, 0.0], [0.0, 12.3144, 0.0], [0.0, 0.0, 12.3144]], "positions": [[0.0, 0.0, 0.0], [0.0, 2.0524, 2.0524], [2.0524, 0.0, 2.0524], [2.0524, 2.0524, 0.0], [0.0, 0.0, 4.1048], [0.0, 2.0524, 6.1572], [2.0524, 0.0, 6.1572], [2.0524, 2.0524, 4.1048], [0.0, 0.0, 8.2096], [0.0, 2.0524, 10.262], [2.0524, 0.0, 10.262], [2.0524, 2.0524, 8.2096], [0.0, 4.1048, 0.0], [0.0, 6.1572, 2.0524], [2.0524, 4.1048, 2.0524], [2.0524, 6.1572, 0.0], [0.0, 4.1048, 4.1048], [0.0, 6.1572, 6.1572], [2.0524, 4.1048, 6.1572], [2.0524, 6.1572, 4.1048], [0.0, 4.1048, 8.2096], [0.0, 6.1572, 10.262], [2.0524, 4.1048, 10.262], [2.0524, 6.1572, 8.2096], [0.0, 8.2096, 0.0], [0.0, 10.262, 2.0524], [2.0524, 8.2096, 2.0524], [2.0524, 10.262, 0.0], [0.0, 8.2096, 4.1048], [0.0, 10.262, 6.1572], [2.0524, 8.2096, 6.1572], [2.0524, 10.262, 4.1048], [0.0, 8.2096, 8.2096], [0.0, 10.262, 10.262], [2.0524, 8.2096, 10.262], [2.0524, 10.262, 8.2096], [4.1048, 0.0, 0.0], [4.1048, 2.0524, 2.0524], [6.1572, 0.0, 2.0524], [6.1572, 2.0524, 0.0], [4.1048, 0.0, 4.1048], [4.1048, 2.0524, 6.1572], [6.1572, 0.0, 6.1572], [6.1572, 2.0524, 4.1048], [4.1048, 0.0, 8.2096], [4.1048, 2.0524, 10.262], [6.1572, 0.0, 10.262], [6.1572, 2.0524, 8.2096], [4.1048, 4.1048, 0.0], [4.1048, 6.1572, 2.0524], [6.1572, 4.1048, 2.0524], [6.1572, 6.1572, 0.0], [4.1048, 4.1048, 4.1048], [4.1048, 6.1572, 6.1572], [6.1572, 4.1048, 6.1572], [6.1572, 6.1572, 4.1048], [4.1048, 4.1048, 8.2096], [4.1048, 6.1572, 10.262], [6.1572, 4.1048, 10.262], [6.1572, 6.1572, 8.2096], [4.1048, 8.2096, 0.0], [4.1048, 10.262, 2.0524], [6.1572, 8.2096, 2.0524], [6.1572, 10.262, 0.0], [4.1048, 8.2096, 4.1048], [4.1048, 10.262, 6.1572], [6.1572, 8.2096, 6.1572], [6.1572, 10.262, 4.1048], [4.1048, 8.2096, 8.2096], [4.1048, 10.262, 10.262], [6.1572, 8.2096, 10.262], [6.1572, 10.262, 8.2096], [8.2096, 0.0, 0.0], [8.2096, 2.0524, 2.0524], [10.262, 0.0, 2.0524], [10.262, 2.0524, 0.0], [8.2096, 0.0, 4.1048], [8.2096, 2.0524, 6.1572], [10.262, 0.0, 6.1572], [10.262, 2.0524, 4.1048], [8.2096, 0.0, 8.2096], [8.2096, 2.0524, 10.262], [10.262, 0.0, 10.262], [10.262, 2.0524, 8.2096], [8.2096, 4.1048, 0.0], [8.2096, 6.1572, 2.0524], [10.262, 4.1048, 2.0524], [10.262, 6.1572, 0.0], [8.2096, 4.1048, 4.1048], [8.2096, 6.1572, 6.1572], [10.262, 4.1048, 6.1572], [10.262, 6.1572, 4.1048], [8.2096, 4.1048, 8.2096], [8.2096, 6.1572, 10.262], [10.262, 4.1048, 10.262], [10.262, 6.1572, 8.2096], [8.2096, 8.2096, 0.0], [8.2096, 10.262, 2.0524], [10.262, 8.2096, 2.0524], [10.262, 10.262, 0.0], [8.2096, 8.2096, 4.1048], [8.2096, 10.262, 6.1572], [10.262, 8.2096, 6.1572], [10.262, 10.262, 4.1048], [8.2096, 8.2096, 8.2096], [8.2096, 10.262, 10.262], [10.262, 8.2096, 10.262], [10.262, 10.262, 8.2096]]}}, {"cell": "grain with one Mn", "site": "in place of one Ag, 12 neighbours at 2.88 Å and the next at 4.11, +4.4 µB", "energy_from_the_grain_eV": 0.0, "dft_version": "0.2.0", "k_mesh": [6, 6, 6], "energy_eV": -817525.3343039006, "stress_GPa": [[0.0944, -0.0, 0.0], [-0.0, 0.0944, -0.0], [0.0, -0.0, 0.0944]], "total_site_moment_bohr_magnetons": 4.46, "start_made_by": "relaxation in the learned potential PET-OMat", "start_angstrom": {"symbols": ["Mn", "Ag", "Ag", "Ag", "Ag", "Ag", "Ag", "Ag", "Ag", "Ag", "Ag", "Ag", "Ag", "Ag", "Ag", "Ag", "Ag", "Ag", "Ag", "Ag", "Ag", "Ag", "Ag", "Ag", "Ag", "Ag", "Ag", "Ag", "Ag", "Ag", "Ag", "Ag", "Ag", "Ag", "Ag", "Ag", "Ag", "Ag", "Ag", "Ag", "Ag", "Ag", "Ag", "Ag", "Ag", "Ag", "Ag", "Ag", "Ag", "Ag", "Ag", "Ag", "Ag", "Ag", "Ag", "Ag", "Ag", "Ag", "Ag", "Ag", "Ag", "Ag", "Ag", "Ag", "Ag", "Ag", "Ag", "Ag", "Ag", "Ag", "Ag", "Ag", "Ag", "Ag", "Ag", "Ag", "Ag", "Ag", "Ag", "Ag", "Ag", "Ag", "Ag", "Ag", "Ag", "Ag", "Ag", "Ag", "Ag", "Ag", "Ag", "Ag", "Ag", "Ag", "Ag", "Ag", "Ag", "Ag", "Ag", "Ag", "Ag", "Ag", "Ag", "Ag", "Ag", "Ag", "Ag", "Ag"], "cell": [[12.3144, 0.0, 0.0], [0.0, 12.3144, 0.0], [0.0, 0.0, 12.3144]], "positions": [[0.001141, 0.002503, 0.005775], [0.001141, 2.040574, 2.043846], [2.039213, 0.002503, 2.043846], [2.039213, 2.040574, 0.005775], [0.001141, 0.002503, 4.11199], [0.001141, 2.054222, 6.162975], [2.05286, 0.002503, 6.162975], [2.051565, 2.052927, 4.107566], [0.001141, 0.002503, 8.21396], [0.001141, 2.040574, 10.282104], [2.039213, 0.002503, 10.282104], [2.051565, 2.052927, 8.218385], [0.001141, 4.108718, 0.005775], [0.001141, 6.159703, 2.057494], [2.051565, 4.104294, 2.056199], [2.05286, 6.159703, 0.005775], [0.001141, 4.105279, 4.108551], [0.001141, 6.159703, 6.162975], [2.052495, 4.105947, 6.162975], [2.052495, 6.159703, 4.109219], [0.001141, 4.105279, 8.217399], [0.001141, 6.159703, 10.268457], [2.051565, 4.104294, 10.269752], [2.052495, 6.159703, 8.216731], [0.001141, 8.210688, 0.005775], [0.001141, 10.278832, 2.043846], [2.051565, 8.215113, 2.056199], [2.039213, 10.278832, 0.005775], [0.001141, 8.214127, 4.108551], [0.001141, 10.265184, 6.162975], [2.052495, 8.213459, 6.162975], [2.051565, 10.26648, 4.107566], [0.001141, 8.214127, 8.217399], [0.001141, 10.278832, 10.282104], [2.051565, 8.215113, 10.269752], [2.051565, 10.26648, 8.218385], [4.107357, 0.002503, 0.005775], [4.102932, 2.052927, 2.056199], [6.158341, 0.002503, 2.057494], [6.158341, 2.054222, 0.005775], [4.103918, 0.002503, 4.108551], [4.104585, 2.053856, 6.162975], [6.158341, 0.002503, 6.162975], [6.158341, 2.053856, 4.109219], [4.103918, 0.002503, 8.217399], [4.102932, 2.052927, 10.269752], [6.158341, 0.002503, 10.268457], [6.158341, 2.053856, 8.216731], [4.103918, 4.105279, 0.005775], [4.104585, 6.159703, 2.057128], [6.158341, 4.105947, 2.057128], [6.158341, 6.159703, 0.005775], [4.104546, 4.105907, 4.109179], [4.104867, 6.159703, 6.162975], [6.158341, 4.106229, 6.162975], [6.158341, 6.159703, 4.109501], [4.104546, 4.105907, 8.216771], [4.104585, 6.159703, 10.268822], [6.158341, 4.105947, 10.268822], [6.158341, 6.159703, 8.21645], [4.103918, 8.214127, 0.005775], [4.102932, 10.26648, 2.056199], [6.158341, 8.213459, 2.057128], [6.158341, 10.265184, 0.005775], [4.104546, 8.213499, 4.109179], [4.104585, 10.26555, 6.162975], [6.158341, 8.213178, 6.162975], [6.158341, 10.26555, 4.109219], [4.104546, 8.213499, 8.216771], [4.102932, 10.26648, 10.269752], [6.158341, 8.213459, 10.268822], [6.158341, 10.26555, 8.216731], [8.209326, 0.002503, 0.005775], [8.213751, 2.052927, 2.056199], [10.27747, 0.002503, 2.043846], [10.27747, 2.040574, 0.005775], [8.212765, 0.002503, 4.108551], [8.212098, 2.053856, 6.162975], [10.263823, 0.002503, 6.162975], [10.265118, 2.052927, 4.107566], [8.212765, 0.002503, 8.217399], [8.213751, 2.052927, 10.269752], [10.27747, 0.002503, 10.282104], [10.265118, 2.052927, 8.218385], [8.212765, 4.105279, 0.005775], [8.212098, 6.159703, 2.057128], [10.265118, 4.104294, 2.056199], [10.263823, 6.159703, 0.005775], [8.212137, 4.105907, 4.109179], [8.211816, 6.159703, 6.162975], [10.264188, 4.105947, 6.162975], [10.264188, 6.159703, 4.109219], [8.212137, 4.105907, 8.216771], [8.212098, 6.159703, 10.268822], [10.265118, 4.104294, 10.269752], [10.264188, 6.159703, 8.216731], [8.212765, 8.214127, 0.005775], [8.213751, 10.26648, 2.056199], [10.265118, 8.215113, 2.056199], [10.27747, 10.278832, 0.005775], [8.212137, 8.213499, 4.109179], [8.212098, 10.26555, 6.162975], [10.264188, 8.213459, 6.162975], [10.265118, 10.26648, 4.107566], [8.212137, 8.213499, 8.216771], [8.213751, 10.26648, 10.269752], [10.265118, 8.215113, 10.269752], [10.265118, 10.26648, 8.218385]]}, "relaxed_by_dft_angstrom": {"symbols": ["Mn", "Ag", "Ag", "Ag", "Ag", "Ag", "Ag", "Ag", "Ag", "Ag", "Ag", "Ag", "Ag", "Ag", "Ag", "Ag", "Ag", "Ag", "Ag", "Ag", "Ag", "Ag", "Ag", "Ag", "Ag", "Ag", "Ag", "Ag", "Ag", "Ag", "Ag", "Ag", "Ag", "Ag", "Ag", "Ag", "Ag", "Ag", "Ag", "Ag", "Ag", "Ag", "Ag", "Ag", "Ag", "Ag", "Ag", "Ag", "Ag", "Ag", "Ag", "Ag", "Ag", "Ag", "Ag", "Ag", "Ag", "Ag", "Ag", "Ag", "Ag", "Ag", "Ag", "Ag", "Ag", "Ag", "Ag", "Ag", "Ag", "Ag", "Ag", "Ag", "Ag", "Ag", "Ag", "Ag", "Ag", "Ag", "Ag", "Ag", "Ag", "Ag", "Ag", "Ag", "Ag", "Ag", "Ag", "Ag", "Ag", "Ag", "Ag", "Ag", "Ag", "Ag", "Ag", "Ag", "Ag", "Ag", "Ag", "Ag", "Ag", "Ag", "Ag", "Ag", "Ag", "Ag", "Ag", "Ag"], "cell": [[12.3144, 0.0, 0.0], [0.0, 12.3144, 0.0], [0.0, 0.0, 12.3144]], "positions": [[0.001141, 0.002503, 0.005775], [0.001141, 2.040574, 2.043846], [2.039213, 0.002503, 2.043846], [2.039213, 2.040574, 0.005775], [0.001141, 0.002503, 4.11199], [0.001141, 2.054222, 6.162975], [2.05286, 0.002503, 6.162975], [2.051565, 2.052927, 4.107566], [0.001141, 0.002503, 8.21396], [0.001141, 2.040574, 10.282104], [2.039213, 0.002503, 10.282104], [2.051565, 2.052927, 8.218385], [0.001141, 4.108718, 0.005775], [0.001141, 6.159703, 2.057494], [2.051565, 4.104294, 2.056199], [2.05286, 6.159703, 0.005775], [0.001141, 4.105279, 4.108551], [0.001141, 6.159703, 6.162975], [2.052494, 4.105947, 6.162975], [2.052494, 6.159703, 4.109219], [0.001141, 4.105279, 8.217399], [0.001141, 6.159703, 10.268456], [2.051565, 4.104294, 10.269752], [2.052494, 6.159703, 8.216731], [0.001141, 8.210688, 0.005775], [0.001141, 10.278832, 2.043846], [2.051565, 8.215113, 2.056199], [2.039213, 10.278832, 0.005775], [0.001141, 8.214127, 4.108551], [0.001141, 10.265184, 6.162975], [2.052494, 8.213459, 6.162975], [2.051565, 10.26648, 4.107566], [0.001141, 8.214127, 8.217399], [0.001141, 10.278832, 10.282104], [2.051565, 8.215113, 10.269752], [2.051565, 10.26648, 8.218385], [4.107356, 0.002503, 0.005775], [4.102932, 2.052927, 2.056199], [6.158341, 0.002503, 2.057494], [6.158341, 2.054222, 0.005775], [4.103918, 0.002503, 4.108551], [4.104585, 2.053856, 6.162975], [6.158341, 0.002503, 6.162975], [6.158341, 2.053856, 4.109219], [4.103918, 0.002503, 8.217399], [4.102932, 2.052927, 10.269752], [6.158341, 0.002503, 10.268456], [6.158341, 2.053856, 8.216731], [4.103918, 4.105279, 0.005775], [4.104585, 6.159703, 2.057128], [6.158341, 4.105947, 2.057128], [6.158341, 6.159703, 0.005775], [4.104545, 4.105907, 4.109179], [4.104867, 6.159703, 6.162975], [6.158341, 4.106229, 6.162975], [6.158341, 6.159703, 4.109501], [4.104545, 4.105907, 8.216771], [4.104585, 6.159703, 10.268822], [6.158341, 4.105947, 10.268822], [6.158341, 6.159703, 8.21645], [4.103918, 8.214127, 0.005775], [4.102932, 10.26648, 2.056199], [6.158341, 8.213459, 2.057128], [6.158341, 10.265184, 0.005775], [4.104545, 8.213499, 4.109179], [4.104585, 10.26555, 6.162975], [6.158341, 8.213178, 6.162975], [6.158341, 10.26555, 4.109219], [4.104545, 8.213499, 8.216771], [4.102932, 10.26648, 10.269752], [6.158341, 8.213459, 10.268822], [6.158341, 10.26555, 8.216731], [8.209326, 0.002503, 0.005775], [8.213751, 2.052927, 2.056199], [10.27747, 0.002503, 2.043846], [10.27747, 2.040574, 0.005775], [8.212765, 0.002503, 4.108551], [8.212098, 2.053856, 6.162975], [10.263823, 0.002503, 6.162975], [10.265118, 2.052927, 4.107566], [8.212765, 0.002503, 8.217399], [8.213751, 2.052927, 10.269752], [10.27747, 0.002503, 10.282104], [10.265118, 2.052927, 8.218385], [8.212765, 4.105279, 0.005775], [8.212098, 6.159703, 2.057128], [10.265118, 4.104294, 2.056199], [10.263823, 6.159703, 0.005775], [8.212137, 4.105907, 4.109179], [8.211816, 6.159703, 6.162975], [10.264188, 4.105947, 6.162975], [10.264188, 6.159703, 4.109219], [8.212137, 4.105907, 8.216771], [8.212098, 6.159703, 10.268822], [10.265118, 4.104294, 10.269752], [10.264188, 6.159703, 8.216731], [8.212765, 8.214127, 0.005775], [8.213751, 10.26648, 2.056199], [10.265118, 8.215113, 2.056199], [10.27747, 10.278832, 0.005775], [8.212137, 8.213499, 4.109179], [8.212098, 10.26555, 6.162975], [10.264188, 8.213459, 6.162975], [10.265118, 10.26648, 4.107566], [8.212137, 8.213499, 8.216771], [8.213751, 10.26648, 10.269752], [10.265118, 8.215113, 10.269752], [10.265118, 10.26648, 8.218385]]}}, {"cell": "close-packed stack, pure, with no fault", "dft_version": "0.2.0", "k_mesh": [15, 15, 5], "energy_eV": -182494.56517566176, "stress_GPa": [[0.1023, 0.0, 0.0], [0.0, 0.1023, 0.0], [0.0, 0.0, -0.0302]], "total_site_moment_bohr_magnetons": 0.0, "start_made_by": "the ideal lattice", "start_angstrom": {"symbols": ["Ag", "Ag", "Ag", "Ag", "Ag", "Ag", "Ag", "Ag", "Ag", "Ag", "Ag", "Ag", "Ag", "Ag", "Ag", "Ag", "Ag", "Ag", "Ag", "Ag", "Ag", "Ag", "Ag", "Ag"], "cell": [[5.805347, -0.0, 0.0], [2.902673, 5.027578, 0.0], [0.0, 0.0, 14.220137]], "positions": [[0.0, 0.0, 0.0], [1.451337, 2.513789, 0.0], [2.902673, -0.0, 0.0], [4.35401, 2.513789, 0.0], [1.451337, 0.83793, 2.370023], [2.902673, 3.351718, 2.370023], [4.35401, 0.83793, 2.370023], [5.805347, 3.351718, 2.370023], [2.902673, 1.675859, 4.740046], [4.35401, 4.189648, 4.740046], [5.805347, 1.675859, 4.740046], [7.256683, 4.189648, 4.740046], [4.35401, 2.513789, 7.110069], [2.902673, 0.0, 7.110069], [1.451337, 2.513789, 7.110069], [-0.0, 0.0, 7.110069], [5.805347, 3.351718, 9.480091], [4.35401, 0.83793, 9.480091], [2.902673, 3.351718, 9.480091], [1.451337, 0.83793, 9.480091], [7.256683, 4.189648, 11.850114], [5.805347, 1.675859, 11.850114], [4.35401, 4.189648, 11.850114], [2.902673, 1.675859, 11.850114]]}, "relaxed_by_dft_angstrom": {"symbols": ["Ag", "Ag", "Ag", "Ag", "Ag", "Ag", "Ag", "Ag", "Ag", "Ag", "Ag", "Ag", "Ag", "Ag", "Ag", "Ag", "Ag", "Ag", "Ag", "Ag", "Ag", "Ag", "Ag", "Ag"], "cell": [[5.805347, 0.0, 0.0], [2.902673, 5.027578, 0.0], [0.0, 0.0, 14.220137]], "positions": [[-0.0, -0.0, 0.0], [1.451336, 2.513789, 0.0], [2.902674, -0.0, 0.0], [4.35401, 2.513789, 0.0], [1.451337, 0.837929, 2.370023], [2.902673, 3.351718, 2.370023], [4.35401, 0.837929, 2.370023], [5.805347, 3.351718, 2.370023], [2.902673, 1.675859, 4.740046], [4.35401, 4.189648, 4.740046], [5.805347, 1.675859, 4.740046], [7.256683, 4.189648, 4.740046], [4.35401, 2.513789, 7.110069], [2.902674, -0.0, 7.110069], [1.451336, 2.513789, 7.110069], [-0.0, -0.0, 7.110069], [5.805347, 3.351718, 9.480091], [4.35401, 0.837929, 9.480091], [2.902673, 3.351718, 9.480091], [1.451337, 0.837929, 9.480091], [7.256683, 4.189648, 11.850114], [5.805347, 1.675859, 11.850114], [4.35401, 4.189648, 11.850114], [2.902673, 1.675859, 11.850114]]}}, {"cell": "close-packed stack, pure, with a fault", "dft_version": "0.2.0", "k_mesh": [15, 15, 5], "energy_eV": -182494.53199913597, "stress_GPa": [[0.1084, -0.0008, 0.0215], [-0.0008, 0.1075, -0.0124], [0.0215, -0.0124, -0.2204]], "total_site_moment_bohr_magnetons": 0.0, "start_made_by": "the ideal lattice", "start_angstrom": {"symbols": ["Ag", "Ag", "Ag", "Ag", "Ag", "Ag", "Ag", "Ag", "Ag", "Ag", "Ag", "Ag", "Ag", "Ag", "Ag", "Ag", "Ag", "Ag", "Ag", "Ag", "Ag", "Ag", "Ag", "Ag"], "cell": [[5.805347, -0.0, 0.0], [2.902673, 5.027578, 0.0], [-1.451337, 0.83793, 14.220137]], "positions": [[0.0, 0.0, 0.0], [1.451337, 2.513789, 0.0], [2.902673, -0.0, 0.0], [4.35401, 2.513789, 0.0], [1.451337, 0.83793, 2.370023], [2.902673, 3.351718, 2.370023], [4.35401, 0.83793, 2.370023], [5.805347, 3.351718, 2.370023], [2.902673, 1.675859, 4.740046], [4.35401, 4.189648, 4.740046], [5.805347, 1.675859, 4.740046], [7.256683, 4.189648, 4.740046], [4.35401, 2.513789, 7.110069], [5.805347, 5.027578, 7.110069], [1.451337, 2.513789, 7.110069], [2.902673, 5.027578, 7.110069], [5.805347, 3.351718, 9.480091], [4.35401, 0.83793, 9.480091], [2.902673, 3.351718, 9.480091], [1.451337, 0.83793, 9.480091], [1.451337, 4.189648, 11.850114], [0.0, 1.675859, 11.850114], [4.35401, 4.189648, 11.850114], [2.902673, 1.675859, 11.850114]]}, "relaxed_by_dft_angstrom": {"symbols": ["Ag", "Ag", "Ag", "Ag", "Ag", "Ag", "Ag", "Ag", "Ag", "Ag", "Ag", "Ag", "Ag", "Ag", "Ag", "Ag", "Ag", "Ag", "Ag", "Ag", "Ag", "Ag", "Ag", "Ag"], "cell": [[5.805347, 0.0, 0.0], [2.902673, 5.027578, 0.0], [-1.451337, 0.83793, 14.220137]], "positions": [[-0.00011, 6.3e-05, 0.003446], [1.451227, 2.513852, 0.003446], [2.902564, 6.3e-05, 0.003446], [4.3539, 2.513852, 0.003446], [1.451288, 0.837958, 2.375123], [2.902624, 3.351747, 2.375123], [4.353961, 0.837958, 2.375123], [5.805298, 3.351747, 2.375123], [2.902654, 1.67587, 4.741737], [4.353991, 4.189659, 4.741737], [5.805328, 1.67587, 4.741737], [7.256664, 4.189659, 4.741737], [4.354029, 2.513778, 7.108378], [5.805366, 5.027567, 7.108378], [1.451356, 2.513778, 7.108378], [2.902692, 5.027567, 7.108378], [5.805396, 3.35169, 9.474992], [4.354059, 0.837901, 9.474992], [2.902722, 3.35169, 9.474992], [1.451386, 0.837901, 9.474992], [1.451446, 4.189585, 11.846668], [0.00011, 1.675796, 11.846668], [4.35412, 4.189585, 11.846668], [2.902783, 1.675796, 11.846668]]}}, {"cell": "close-packed stack, one Mn, with no fault", "dft_version": "0.2.0", "k_mesh": [11, 11, 4], "energy_eV": -178794.33792024106, "stress_GPa": [[0.0187, 0.0, -0.0], [0.0, 0.0187, -0.0], [-0.0, -0.0, -0.0575]], "total_site_moment_bohr_magnetons": 4.46, "start_made_by": "the ideal lattice", "start_angstrom": {"symbols": ["Mn", "Ag", "Ag", "Ag", "Ag", "Ag", "Ag", "Ag", "Ag", "Ag", "Ag", "Ag", "Ag", "Ag", "Ag", "Ag", "Ag", "Ag", "Ag", "Ag", "Ag", "Ag", "Ag", "Ag"], "cell": [[5.79969, 0.0, -0.0], [2.899845, 5.022679, -0.0], [0.0, 0.0, 14.206281]], "positions": [[0.0, 0.0, 0.0], [1.449922, 2.511339, -0.0], [2.899845, 0.0, -0.0], [4.349767, 2.511339, -0.0], [1.449922, 0.837113, 2.367713], [2.899845, 3.348452, 2.367713], [4.349767, 0.837113, 2.367713], [5.79969, 3.348452, 2.367713], [2.899845, 1.674226, 4.735427], [4.349767, 4.185566, 4.735427], [5.79969, 1.674226, 4.735427], [7.249612, 4.185566, 4.735427], [4.349767, 2.511339, 7.10314], [2.899845, 0.0, 7.10314], [1.449922, 2.511339, 7.10314], [0.0, 0.0, 7.10314], [5.79969, 3.348452, 9.470854], [4.349767, 0.837113, 9.470854], [2.899845, 3.348452, 9.470854], [1.449922, 0.837113, 9.470854], [7.249612, 4.185566, 11.838567], [5.79969, 1.674226, 11.838567], [4.349767, 4.185566, 11.838567], [2.899845, 1.674226, 11.838567]]}, "relaxed_by_dft_angstrom": {"symbols": ["Mn", "Ag", "Ag", "Ag", "Ag", "Ag", "Ag", "Ag", "Ag", "Ag", "Ag", "Ag", "Ag", "Ag", "Ag", "Ag", "Ag", "Ag", "Ag", "Ag", "Ag", "Ag", "Ag", "Ag"], "cell": [[5.79969, 0.0, 0.0], [2.899845, 5.022679, 0.0], [0.0, 0.0, 14.206281]], "positions": [[-0.0, -0.0, -0.0], [1.449922, 2.511339, -0.0], [2.899845, -0.0, -0.0], [4.349767, 2.511339, -0.0], [1.442712, 0.83295, 2.349294], [2.899845, 3.356778, 2.349294], [4.356978, 0.83295, 2.349294], [5.79969, 3.348452, 2.368814], [2.899845, 1.674226, 4.72871], [4.349273, 4.185851, 4.732276], [5.79969, 1.673655, 4.732276], [7.250107, 4.185851, 4.732276], [4.349767, 2.511339, 7.10314], [2.899845, -0.0, 7.10314], [1.449922, 2.511339, 7.10314], [-0.0, -0.0, 7.10314], [5.79969, 3.348452, 9.47757], [4.350262, 0.836827, 9.474004], [2.899845, 3.349023, 9.474004], [1.449428, 0.836827, 9.474004], [7.256823, 4.189729, 11.856986], [5.79969, 1.6659, 11.856986], [4.342557, 4.189729, 11.856986], [2.899845, 1.674226, 11.837466]]}}, {"cell": "close-packed stack, one Mn in layer 1 from a fault", "dft_version": "0.2.0", "k_mesh": [11, 11, 4], "energy_eV": -178794.30575824616, "stress_GPa": [[0.0093, 0.0097, 0.0666], [0.0097, 0.0205, -0.0385], [0.0666, -0.0385, -0.2137]], "total_site_moment_bohr_magnetons": 4.47, "start_made_by": "the ideal lattice", "start_angstrom": {"symbols": ["Mn", "Ag", "Ag", "Ag", "Ag", "Ag", "Ag", "Ag", "Ag", "Ag", "Ag", "Ag", "Ag", "Ag", "Ag", "Ag", "Ag", "Ag", "Ag", "Ag", "Ag", "Ag", "Ag", "Ag"], "cell": [[5.79969, 0.0, -0.0], [2.899845, 5.022679, -0.0], [-1.449922, 0.837113, 14.206281]], "positions": [[0.0, 0.0, 0.0], [1.449922, 2.511339, -0.0], [2.899845, 0.0, -0.0], [4.349767, 2.511339, -0.0], [1.449922, 0.837113, 2.367713], [2.899845, 3.348452, 2.367713], [4.349767, 0.837113, 2.367713], [5.79969, 3.348452, 2.367713], [2.899845, 1.674226, 4.735427], [4.349767, 4.185566, 4.735427], [5.79969, 1.674226, 4.735427], [7.249612, 4.185566, 4.735427], [4.349767, 2.511339, 7.10314], [5.79969, 5.022679, 7.10314], [1.449922, 2.511339, 7.10314], [2.899845, 5.022679, 7.10314], [5.79969, 3.348452, 9.470854], [4.349767, 0.837113, 9.470854], [2.899845, 3.348452, 9.470854], [1.449922, 0.837113, 9.470854], [1.449922, 4.185566, 11.838567], [0.0, 1.674226, 11.838567], [4.349767, 4.185566, 11.838567], [2.899845, 1.674226, 11.838567]]}, "relaxed_by_dft_angstrom": {"symbols": ["Mn", "Ag", "Ag", "Ag", "Ag", "Ag", "Ag", "Ag", "Ag", "Ag", "Ag", "Ag", "Ag", "Ag", "Ag", "Ag", "Ag", "Ag", "Ag", "Ag", "Ag", "Ag", "Ag", "Ag"], "cell": [[5.79969, 0.0, 0.0], [2.899845, 5.022679, 0.0], [-1.449922, 0.837113, 14.206281]], "positions": [[-0.000801, 0.000462, -0.00012], [1.449761, 2.511432, 0.002996], [2.899192, 0.000218, 0.004277], [4.349252, 2.511796, 0.004277], [1.442551, 0.832306, 2.355528], [2.900322, 3.357239, 2.355528], [4.358418, 0.832119, 2.356949], [5.799868, 3.348349, 2.370775], [2.899719, 1.674299, 4.731595], [4.349529, 4.185703, 4.735683], [5.80049, 1.673799, 4.734033], [7.250382, 4.185086, 4.734033], [4.350144, 2.510979, 7.101289], [5.80019, 5.022533, 7.101289], [1.449756, 2.511435, 7.101006], [2.89934, 5.02297, 7.104107], [5.801339, 3.3475, 9.46944], [4.348848, 0.837644, 9.471246], [2.898117, 3.346726, 9.468884], [1.450553, 0.839473, 9.468884], [1.450045, 4.193241, 11.851211], [-0.006585, 1.670282, 11.851211], [4.349823, 4.185533, 11.835616], [2.905402, 1.671018, 11.853068]]}}, {"cell": "close-packed stack, one Mn in layer 2 from a fault", "dft_version": "0.2.0", "k_mesh": [11, 11, 4], "energy_eV": -178794.30899369923, "stress_GPa": [[0.0123, 0.0128, 0.0654], [0.0128, 0.027, -0.0378], [0.0654, -0.0378, -0.2011]], "total_site_moment_bohr_magnetons": 4.45, "start_made_by": "the ideal lattice", "start_angstrom": {"symbols": ["Ag", "Ag", "Ag", "Ag", "Mn", "Ag", "Ag", "Ag", "Ag", "Ag", "Ag", "Ag", "Ag", "Ag", "Ag", "Ag", "Ag", "Ag", "Ag", "Ag", "Ag", "Ag", "Ag", "Ag"], "cell": [[5.79969, 0.0, -0.0], [2.899845, 5.022679, -0.0], [-1.449922, 0.837113, 14.206281]], "positions": [[0.0, 0.0, 0.0], [1.449922, 2.511339, -0.0], [2.899845, 0.0, -0.0], [4.349767, 2.511339, -0.0], [1.449922, 0.837113, 2.367713], [2.899845, 3.348452, 2.367713], [4.349767, 0.837113, 2.367713], [5.79969, 3.348452, 2.367713], [2.899845, 1.674226, 4.735427], [4.349767, 4.185566, 4.735427], [5.79969, 1.674226, 4.735427], [7.249612, 4.185566, 4.735427], [4.349767, 2.511339, 7.10314], [5.79969, 5.022679, 7.10314], [1.449922, 2.511339, 7.10314], [2.899845, 5.022679, 7.10314], [5.79969, 3.348452, 9.470854], [4.349767, 0.837113, 9.470854], [2.899845, 3.348452, 9.470854], [1.449922, 0.837113, 9.470854], [1.449922, 4.185566, 11.838567], [0.0, 1.674226, 11.838567], [4.349767, 4.185566, 11.838567], [2.899845, 1.674226, 11.838567]]}, "relaxed_by_dft_angstrom": {"symbols": ["Ag", "Ag", "Ag", "Ag", "Mn", "Ag", "Ag", "Ag", "Ag", "Ag", "Ag", "Ag", "Ag", "Ag", "Ag", "Ag", "Ag", "Ag", "Ag", "Ag", "Ag", "Ag", "Ag", "Ag"], "cell": [[5.79969, 0.0, 0.0], [2.899845, 5.022679, 0.0], [-1.449922, 0.837113, 14.206281]], "positions": [[0.004984, 0.003467, 0.022666], [1.449412, 2.505289, 0.022666], [2.893343, 0.003753, 0.02049], [4.349794, 2.511324, -3e-06], [1.449703, 0.83724, 2.369464], [2.899791, 3.348483, 2.373299], [4.349505, 0.837107, 2.373066], [5.799564, 3.348682, 2.373066], [2.892879, 1.669588, 4.717586], [4.350301, 4.193917, 4.717586], [5.807354, 1.669801, 4.718631], [7.249224, 4.18579, 4.740027], [4.349338, 2.511587, 7.095195], [5.79842, 5.023412, 7.100851], [1.450765, 2.510087, 7.097675], [2.901351, 5.022575, 7.097675], [5.800363, 3.347248, 9.464675], [4.351147, 0.837132, 9.464675], [2.899421, 3.348697, 9.467516], [1.44875, 0.83779, 9.46831], [1.447869, 4.186751, 11.839518], [-0.000723, 1.674643, 11.841996], [4.352267, 4.18587, 11.838087], [2.900831, 1.671909, 11.838087]]}}, {"cell": "close-packed stack, one Mn in layer 3 from a fault", "dft_version": "0.2.0", "k_mesh": [11, 11, 4], "energy_eV": -178794.30877437268, "stress_GPa": [[0.0154, 0.0127, 0.0647], [0.0127, 0.03, -0.0374], [0.0647, -0.0374, -0.2124]], "total_site_moment_bohr_magnetons": 4.44, "start_made_by": "the ideal lattice", "start_angstrom": {"symbols": ["Ag", "Ag", "Ag", "Ag", "Ag", "Ag", "Ag", "Ag", "Mn", "Ag", "Ag", "Ag", "Ag", "Ag", "Ag", "Ag", "Ag", "Ag", "Ag", "Ag", "Ag", "Ag", "Ag", "Ag"], "cell": [[5.79969, 0.0, -0.0], [2.899845, 5.022679, -0.0], [-1.449922, 0.837113, 14.206281]], "positions": [[0.0, 0.0, 0.0], [1.449922, 2.511339, -0.0], [2.899845, 0.0, -0.0], [4.349767, 2.511339, -0.0], [1.449922, 0.837113, 2.367713], [2.899845, 3.348452, 2.367713], [4.349767, 0.837113, 2.367713], [5.79969, 3.348452, 2.367713], [2.899845, 1.674226, 4.735427], [4.349767, 4.185566, 4.735427], [5.79969, 1.674226, 4.735427], [7.249612, 4.185566, 4.735427], [4.349767, 2.511339, 7.10314], [5.79969, 5.022679, 7.10314], [1.449922, 2.511339, 7.10314], [2.899845, 5.022679, 7.10314], [5.79969, 3.348452, 9.470854], [4.349767, 0.837113, 9.470854], [2.899845, 3.348452, 9.470854], [1.449922, 0.837113, 9.470854], [1.449922, 4.185566, 11.838567], [0.0, 1.674226, 11.838567], [4.349767, 4.185566, 11.838567], [2.899845, 1.674226, 11.838567]]}, "relaxed_by_dft_angstrom": {"symbols": ["Ag", "Ag", "Ag", "Ag", "Ag", "Ag", "Ag", "Ag", "Mn", "Ag", "Ag", "Ag", "Ag", "Ag", "Ag", "Ag", "Ag", "Ag", "Ag", "Ag", "Ag", "Ag", "Ag", "Ag"], "cell": [[5.79969, 0.0, 0.0], [2.899845, 5.022679, 0.0], [-1.449922, 0.837113, 14.206281]], "positions": [[0.000148, -8.6e-05, 0.009256], [1.450904, 2.510773, 0.004463], [2.898919, 0.001383, 0.008305], [4.348107, 2.511449, 0.008305], [1.456357, 0.841676, 2.391881], [2.899111, 3.340598, 2.391881], [4.342337, 0.841403, 2.390989], [5.799961, 3.348296, 2.370382], [2.899791, 1.674257, 4.736746], [4.349691, 4.18561, 4.736909], [5.799678, 1.674172, 4.736977], [7.249654, 4.185603, 4.736977], [4.343153, 2.506779, 7.082014], [5.800332, 5.030687, 7.082014], [1.457511, 2.506958, 7.083044], [2.899533, 5.022859, 7.103982], [5.799463, 3.348583, 9.459617], [4.348567, 0.837806, 9.464841], [2.900635, 3.347115, 9.461489], [1.451476, 0.837097, 9.461489], [1.450789, 4.184931, 11.833975], [0.000983, 1.673793, 11.833975], [4.349341, 4.185812, 11.835319], [2.899213, 1.674591, 11.837972]]}}], "run_times": ["r²SCAN equation of state in the DFT code (1 atoms): 14 s on 16 vCPUs (Intel Xeon).", "vibrations with the learned potential PET-OMat (108 atoms): 63 s on 16 vCPUs (Intel Xeon).", "search for sites, and vibrations, with the learned potential PET-OMat (108 atoms): 123 s on 16 vCPUs (AMD EPYC).", "r²SCAN relaxation, 3 runs (24 to 108 atoms): 33 to 119 s each on 16 vCPUs (AMD EPYC).", "r²SCAN relaxation, 5 runs (24 to 108 atoms): 87 to 901 s each on 60 vCPUs (AMD EPYC).", "search for states of lower symmetry with the learned potential PET-OMat (24 atoms): 17 s on 16 vCPUs (AMD EPYC)."]}